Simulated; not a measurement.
{"formula": "MgAuP", "space_group": "P3m1", "property": "plasma frequency and Fermi velocity", "method": {"name": "r²SCAN", "program": "The DFT code and BoltzTraP2 26.3.1", "known_error": "In our tests on 28 metals, its plasma frequencies missed the measured ones by 13% in the median and were mostly too high, most of all in the magnets Fe and FeSn, at 1.7 and 2.6 times the measured."}, "notes": ["BoltzTraP2 interpolated the bands from 198 irreducible k-points. The sums over the Fermi surface are at 300 K, without spin–orbit coupling. The plasma frequency is Drude's, unscreened. All electrons are taken to have one mean free path λ, which isn't calculated. Correlations that make electrons heavier are left out."], "structure": {"cell": {"a": 4.133, "c": 8.157}, "sites": [["Mg", "1a", 0, 0, 0], ["Mg", "1b", "1/3", "2/3", 0.3028], ["Au", "1a", 0, 0, 0.5013], ["Au", "1c", "2/3", "1/3", 0.82], ["P", "1c", "2/3", "1/3", 0.1174], ["P", "1c", "2/3", "1/3", 0.5335]], "relaxed_in": "r²SCAN", "starting_structure": "a calculated one from the Alexandria database"}, "values": {"plasma_frequency_eV": 3.94, "rms_fermi_velocity_1e5_m_per_s": 8.07, "resistivity_times_mean_free_path_1e-16_ohm_m2": 25.9, "lowest_plasma_frequency_eV": 3.5, "highest_plasma_frequency_eV": 4.15, "resistivity_times_mean_free_path_along_best_axis_1e-16_ohm_m2": 24.6, "resistivity_times_mean_free_path_along_worst_axis_1e-16_ohm_m2": 29.0}, "ground_state": {"method": "r²SCAN", "program": "dft", "energy_above_hull_meV_per_atom": 86, "magnetic_order": "none"}, "notes_on_the_results": {"notes": ["The plasma frequency is 4.15 eV in the ab plane and 3.50 along c, with a root mean square of 3.94. On their own k-mesh, these sums have 0.18 states per eV and atom at the Fermi level.", "The resistivity times λ is 24.6 × 10⁻¹⁶ Ω m² in the ab plane and 29.0 along c, with a harmonic mean of 25.9."]}, "run_times": {"this_property": ["r²SCAN single point with band energies, 2 runs (6 atoms, 450 k-points): 23 s (bands at 84 k-points) and 35 s (bands at 198 k-points) on 4 vCPUs (Intel Xeon).", "r²SCAN single point with band energies (6 atoms, 450 k-points, bands at 320 k-points): 14 s on 16 vCPUs (AMD EPYC).", "BoltzTraP2, band interpolation and Boltzmann transport, 2 runs (6 atoms, 3 bands): 8 s (198 irreducible k-points) and 9 s (84 irreducible k-points) on 4 vCPUs (AMD EPYC).", "Together these used 8.7 vCPU-minutes."]}}